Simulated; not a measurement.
{"formula": "Li6PS5I", "space_group": "Cc", "property": "elastic stiffness", "method": {"name": "r²SCAN, from the stresses under strains of about 1% with the atoms relaxed, at 0 K", "program": "dft", "known_error": "In our tests of r²SCAN on semiconductors and insulators without moments, the bulk modulus was typically 6% from the measured one (167 crystals), and the shear modulus 4%, mostly too high (57)."}, "notes": ["The constants are the independent ones, in Voigt's notation, with x along a and y in the plane of a and b.", "The first three moduli are a polycrystal's, as Hill's means of Reuss's and Voigt's bounds, and they give the sound speeds and the Debye temperature. The hydrostatic bulk modulus is a single crystal's, in the limit of zero pressure. The minimum conductivity is Cahill's estimate of what vibrations alone would carry in the same solid fully disordered, at high temperature, and isn't the crystal's.", "An elastically stable crystal can still have unstable vibrations.", "The values leave out spin–orbit coupling.", "The remaining notes are on the crystal's structure and ground state.", "The gap in r²SCAN is typically 20 to 30% too narrow, by our tests."], "caution": "The crystal's structure or ground state is in some doubt; see the notes after the results.", "values": {"bulk_modulus_GPa": 28.8, "shear_modulus_GPa": 14.8, "young_modulus_GPa": 37.8, "poisson_ratio": 0.28, "elastically_stable": true, "elastic_constants_GPa": {"C11": 49.8, "C12": 19.9, "C13": 19.0, "C22": 49.9, "C23": 16.8, "C33": 48.3, "C44": 15.0, "C55": 14.3, "C66": 14.0, "C15": 0.7, "C25": 0.4, "C35": 0.6, "C46": -1.2}, "density_g_per_cm3": 2.28, "hydrostatic_bulk_modulus_GPa": 28.8, "bulk_modulus_bounds_GPa": [28.8, 28.8], "shear_modulus_bounds_GPa": [14.7, 14.8], "universal_anisotropy_index": 0.03, "bulk_over_shear_modulus": 1.95, "young_moduli_along_x_y_z_GPa": [38.3, 39.9, 39.0], "linear_compressibilities_along_x_y_z_per_TPa": [10.7, 11.6, 12.5], "longitudinal_sound_speed_km_per_s": 4.61, "transverse_sound_speed_km_per_s": 2.54, "mean_sound_speed_km_per_s": 2.83, "debye_temperature_K": 310, "minimum_lattice_thermal_conductivity_W_per_m_K": 0.73}, "structure": {"cell": {"a": 12.497, "b": 7.227, "c": 12.294, "beta": 109.38}, "sites": [["Li", "4a", 0.0223, -0.0108, 0.001], ["Li", "4a", 0, 0.4906, 0.5], ["Li", "4a", 0.194, 0.0618, 0.2673], ["Li", "4a", 0.1922, 0.4533, 0.2646], ["Li", "4a", 0.2048, 0.3162, 0.0106], ["Li", "4a", 0.4194, 0.2504, 0.6729], ["P", "4a", 0.4572, 0.2546, 0.2397], ["S", "4a", 0.0841, 0.2554, 0.1168], ["S", "4a", 0.1314, 0.2433, 0.8025], ["S", "4a", 0.3973, 0.0197, 0.2933], ["S", "4a", 0.3981, 0.4864, 0.2972], ["S", "4a", 0.405, 0.2591, 0.063], ["I", "4a", 0.2015, 0.266, 0.4827]], "relaxed_in": "r²SCAN", "starting_structure": "a calculated one from the Materials Project"}, "ground_state": {"method": "r²SCAN", "program": "dft", "energy_above_hull_meV_per_atom": 0, "magnetic_order": "none"}, "notes_on_the_results": {"notes": ["The remaining notes are on the crystal's structure and ground state.", "The competing phase LiI in space group P6_3mc has its ions in tetrahedra, and isn't the usual form, which is rock salt.", "Learned potentials relaxed some other structures of this formula and put them higher, and DFT didn't calculate them, so one may still be lower."]}, "run_times": {"this_property": ["r²SCAN relaxation in a fixed cell for the elastic constants, 9 runs (26 atoms, 32 k-points): from 18 s (3 steps) to 42 s (5 steps) on 16 vCPUs (AMD EPYC), summing to 4.5 min."]}}